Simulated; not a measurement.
{"material": "amorphous SiO₂/largely crystalline HfO₂ with an oxide layer of 50% Ba and 50% Po", "family": "dipole layers between amorphous silica and largely crystalline hafnia", "design": {"dopant": "Ba", "codopant": "Po", "share": 50}, "added_cations_1e14_per_cm2": {"Ba": 3.63, "Po": 3.63}, "method": "Learned potentials made this structure. NEP89 quenched the two films, and PET-MAD relaxed them, and then, with every mass set to 25 u, melted the middle of the stack at 5000 K, held it at 3200 K for 4.5 ps, cooled it to 1400 K in 9 ps and then to 100 K, and relaxed it. r²SCAN at 500 eV (PAW, Γ point, dipole correction) then relaxed it for up to 12 steps, towards 0.12 eV/Å. Atoms tagged 0 stayed where the potentials put them, and those tagged 2 moved as one body. The undoped stacks' and crystalline oxides' values were calculated beforehand in the DFT code, with the same PAW files. A threshold shift is the vacuum step of a blank, which is the same stack with a layer of HfO₂, less this stack's.", "check_against_measurements": "This method missed its check: for six elements, differences between mean shifts were 0.32 V off, where 0.25 was allowed and predicting no change gives 0.44. That supports a large change's direction, and not its size. The other quantities are unchecked. No measured shift was compared for Ba. No measured shift was compared for Po.", "limits": "There is no silicon channel, gate metal or fixed charge, and the layer was put at the interface by hand. The potentials have no explicit long-range electrostatics. PET-MAD's energies favour large dipoles more than r²SCAN's do, so it probably exaggerates differences between layers. The slab's free faces can set its gap. The melt's height is fixed by an assumed volume for each oxide, which the added thickness mostly repeats.", "note": "This is one small glass. Its step scatters from glass to glass by 0.6 to 1.2 V, depending on the layer, so only the mean of many is a prediction. A state's shares are as the DFT code divides it among the atoms, and another division would give other shares.", "zero_of_the_shifts": "The blank only adds HfO₂ to HfO₂, which should shift nothing, yet its vacuum step lies 0.26 ± 0.05 V from that of the stack with no layer, for an unknown cause. So the zero of these shifts is unsure by about that much, and those from the blank were mostly more negative than the measured ones.", "threshold_shift_of_all_cells_V": {"mean": -1.152, "standard_error": 0.073, "cells": 127, "mean_from_the_stack_with_no_layer": -0.888}, "r2SCAN": {"vacuum_step_hafnia_less_silica_eV": -1.515, "slab_gap_eV": 2.767, "highest_filled_state_shares": {"O": 0.93, "Si": 0.04, "Hf": 0.0, "Ba": 0.03, "Po": 0.0}, "lowest_empty_state_shares": {"O": 0.49, "Si": 0.0, "Hf": 0.08, "Ba": 0.07, "Po": 0.36}, "threshold_shift_V": -0.108, "largest_force_left_eV_per_angstrom": 0.048, "dopants": {"Ba": {"effective_coordination_number": 6.26, "oxygen_bond_angstrom": 2.756, "share_of_its_oxygens_on_Si": 0.45, "share_of_its_oxygens_on_Hf": 0.64}, "Po": {"effective_coordination_number": 3.96, "oxygen_bond_angstrom": 2.115, "share_of_its_oxygens_on_Si": 0.24, "share_of_its_oxygens_on_Hf": 0.71}}, "Si_O_Si_bridges": 43, "oxygens_on_one_Si": 10, "O_O_bonds": 0}, "structure_from_the_learned_potentials": {"cell_angstrom": [10.5, 10.5, 29.0], "elements": "O Si O Si O O O Si Si Si Si O O O O O O O Si O O O O O O O O Si Si O O O Si Si Si Si O O O O O Si O Si Si O O Si O O O Si Si Si O O Si O O O O O O O O O O Si Si O O Si O O O O Hf O Hf O Hf O O O O O O O Hf O O O O Hf O Hf Hf Hf Hf Hf O O O O O O O O Hf Hf O O O O O O O O Hf Hf O O Hf O Hf O O Hf O Hf O Hf O O Hf O Hf O Hf Hf O Hf O O O Ba O O O O O O Po O Po Ba O Ba Ba O O O Po Po", "tags": "11100011011101111000110011011101001011001111000111100000000100000100000112211211111112122112122122112222121111211122211212222222211211212212112211111111111111111111", "positions_angstrom": [[4.466, 3.924, 15.178], [4.513, 4.753, 11.208], [7.418, 5.154, 9.831], [8.991, 2.382, 6.256], [5.299, 9.043, 7.155], [9.316, 6.219, 5.17], [6.697, 2.594, 9.744], [7.922, 8.316, 12.929], [4.609, 7.704, 7.738], [2.436, 2.567, 11.889], [9.682, 2.338, 12.287], [1.764, 10.111, 10.088], [9.418, 9.768, 7.517], [7.806, 9.372, 11.657], [8.842, 6.577, 18.839], [3.859, 6.388, 14.028], [4.365, 4.852, 9.59], [3.86, 3.095, 8.043], [1.38, 1.75, 6.614], [6.755, 5.609, 5.162], [3.282, 3.994, 11.948], [4.405, 7.798, 9.358], [10.026, 8.776, 5.168], [5.055, 3.831, 5.903], [5.972, 4.134, 11.687], [8.619, 0.806, 9.726], [8.08, 2.36, 7.609], [3.501, 7.361, 10.642], [0.889, 5.608, 10.141], [2.036, 6.838, 10.11], [10.437, 7.407, 7.367], [0.757, 2.685, 11.937], [5.292, 5.45, 5.836], [2.692, 6.386, 6.186], [2.547, 0.752, 9.348], [8.342, 5.941, 8.795], [4.438, 6.318, 11.496], [9.944, 5.804, 9.375], [0.071, 2.704, 6.528], [8.96, 0.892, 5.551], [1.777, 4.377, 9.511], [8.954, 10.153, 10.783], [3.002, 4.344, 18.094], [3.088, 7.704, 13.517], [9.948, 10.167, 6.019], [8.339, 5.241, 7.354], [8.464, 3.611, 5.336], [7.509, 1.526, 8.845], [6.714, 8.407, 14.031], [3.306, 8.337, 11.961], [9.206, 2.535, 13.806], [4.161, 2.634, 6.521], [5.199, 0.071, 7.67], [8.218, 5.172, 5.736], [0.951, 0.298, 6.016], [2.693, 2.35, 5.849], [10.4, 7.28, 5.736], [2.547, 5.174, 7.28], [3.906, 0.121, 8.648], [9.799, 8.993, 9.943], [8.208, 7.57, 8.636], [5.4, 6.366, 7.202], [3.919, 6.022, 5.152], [6.625, 0.3, 8.377], [1.715, 1.569, 8.178], [2.923, 1.898, 10.492], [4.995, 1.237, 6.544], [9.597, 8.398, 8.367], [3.162, 4.442, 8.607], [3.12, 7.67, 7.08], [1.366, 6.71, 5.335], [7.236, 3.784, 10.68], [8.183, 6.783, 12.436], [2.042, 9.722, 23.843], [2.043, 6.224, 23.848], [0.825, 7.976, 18.144], [4.236, 4.4, 19.696], [2.04, 2.722, 23.844], [6.872, 9.992, 18.296], [0.465, 6.218, 20.239], [4.235, 1.064, 19.655], [3.237, 6.25, 19.817], [3.084, 1.156, 17.832], [9.688, 5.729, 14.625], [5.679, 9.702, 16.461], [4.447, 4.474, 21.834], [7.834, 1.225, 19.28], [9.696, 4.48, 21.833], [3.192, 7.973, 23.419], [3.594, 7.726, 17.771], [9.769, 2.413, 17.894], [9.7, 7.972, 21.834], [7.084, 6.362, 16.435], [3.189, 0.972, 23.416], [6.968, 0.975, 22.031], [2.05, 6.153, 18.127], [0.606, 9.722, 22.314], [5.857, 6.224, 22.318], [4.53, 7.916, 19.636], [9.986, 8.028, 19.746], [9.693, 0.979, 21.831], [1.722, 4.474, 22.029], [9.733, 9.726, 23.782], [9.731, 2.727, 23.784], [5.627, 4.424, 18.151], [9.735, 6.224, 23.79], [5.591, 2.724, 20.163], [2.145, 6.021, 16.161], [10.183, 6.65, 13.066], [9.838, 4.587, 19.649], [6.972, 4.475, 22.028], [0.553, 4.682, 18.116], [0.404, 9.771, 20.286], [5.727, 6.175, 20.162], [4.443, 0.974, 21.834], [7.294, 6.224, 23.847], [4.484, 9.725, 23.792], [8.29, 10.418, 16.734], [6.844, 2.762, 18.385], [8.438, 0.974, 23.416], [5.622, 9.816, 20.108], [4.484, 6.222, 23.787], [8.443, 7.973, 23.418], [1.727, 7.973, 22.028], [3.189, 4.472, 23.418], [7.29, 2.726, 23.845], [6.974, 7.972, 22.03], [5.853, 2.725, 22.318], [7.293, 9.723, 23.844], [9.78, 0.864, 19.572], [3.149, 9.656, 19.505], [5.855, 9.723, 22.319], [0.233, 2.714, 20.118], [7.956, 4.26, 19.166], [0.604, 2.724, 22.315], [6.226, 7.987, 18.431], [8.441, 4.474, 23.417], [1.718, 0.973, 22.027], [1.637, 2.778, 18.071], [0.606, 6.225, 22.318], [3.01, 2.664, 19.86], [6.943, 6.035, 18.407], [4.449, 7.98, 21.837], [4.48, 2.724, 23.786], [0.656, 0.486, 18.034], [4.287, 1.389, 15.393], [3.685, 8.92, 14.495], [8.593, 3.283, 11.429], [9.404, 8.594, 13.619], [1.852, 2.917, 16.105], [8.646, 9.367, 19.14], [5.589, 1.15, 18.096], [2.232, 9.665, 17.678], [7.466, 2.662, 16.356], [9.204, 1.613, 16.058], [9.33, 7.734, 16.21], [9.63, 0.691, 11.906], [7.259, 4.67, 14.335], [1.434, 10.126, 12.495], [2.839, 1.729, 13.194], [0.496, 5.466, 11.695], [1.472, 7.593, 13.593], [2.627, 4.56, 14.822], [5.316, 7.932, 15.606]]}, "structure_after_r2SCAN": {"cell_angstrom": [10.5, 10.5, 29.0], "elements": "O Si O Si O O O Si Si Si Si O O O O O O O Si O O O O O O O O Si Si O O O Si Si Si Si O O O O O Si O Si Si O O Si O O O Si Si Si O O Si O O O O O O O O O O Si Si O O Si O O O O Hf O Hf O Hf O O O O O O O Hf O O O O Hf O Hf Hf Hf Hf Hf O O O O O O O O Hf Hf O O O O O O O O Hf Hf O O Hf O Hf O O Hf O Hf O Hf O O Hf O Hf O Hf Hf O Hf O O O Ba O O O O O O Po O Po Ba O Ba Ba O O O Po Po", "tags": "11100011011101111000110011011101001011001111000111100000000100000100000112211211111112122112122122112222121111211122211212222222211211212212112211111111111111111111", "positions_angstrom": [[4.869, 4.089, 15.01], [4.58, 4.771, 11.162], [7.429, 5.142, 9.824], [8.991, 2.382, 6.256], [5.299, 9.043, 7.155], [9.316, 6.219, 5.17], [6.73, 2.553, 9.776], [8.149, 8.388, 12.857], [4.609, 7.704, 7.738], [2.534, 2.589, 11.869], [9.79, 2.36, 12.202], [1.777, 10.142, 10.103], [9.418, 9.768, 7.517], [7.928, 9.418, 11.592], [9.454, 6.805, 18.621], [4.23, 6.588, 13.975], [4.396, 4.861, 9.554], [3.86, 3.095, 8.043], [1.38, 1.75, 6.614], [6.755, 5.609, 5.162], [3.354, 4.022, 11.914], [4.428, 7.808, 9.349], [10.026, 8.776, 5.168], [5.055, 3.831, 5.903], [6.024, 4.139, 11.671], [8.69, 0.809, 9.661], [8.08, 2.36, 7.609], [3.547, 7.397, 10.648], [0.913, 5.633, 10.136], [2.06, 6.876, 10.157], [10.437, 7.407, 7.367], [0.867, 2.705, 11.916], [5.292, 5.45, 5.836], [2.692, 6.386, 6.186], [2.563, 0.766, 9.341], [8.342, 5.941, 8.795], [4.479, 6.326, 11.464], [9.956, 5.818, 9.389], [0.071, 2.704, 6.528], [8.96, 0.892, 5.551], [1.791, 4.398, 9.512], [9.075, 10.179, 10.717], [3.602, 4.61, 17.933], [3.355, 7.863, 13.531], [9.948, 10.167, 6.019], [8.339, 5.241, 7.354], [8.464, 3.611, 5.336], [7.53, 1.509, 8.836], [6.976, 8.533, 13.965], [3.474, 8.429, 11.934], [9.317, 2.555, 13.726], [4.161, 2.634, 6.521], [5.199, 0.071, 7.67], [8.218, 5.172, 5.736], [0.951, 0.298, 6.016], [2.693, 2.35, 5.849], [10.4, 7.28, 5.736], [2.547, 5.174, 7.28], [3.906, 0.121, 8.648], [9.884, 8.984, 9.909], [8.208, 7.57, 8.636], [5.4, 6.366, 7.202], [3.919, 6.022, 5.152], [6.625, 0.3, 8.377], [1.715, 1.569, 8.178], [2.986, 1.911, 10.469], [4.995, 1.237, 6.544], [9.597, 8.398, 8.367], [3.162, 4.442, 8.607], [3.12, 7.67, 7.08], [1.366, 6.71, 5.335], [7.283, 3.77, 10.667], [8.414, 6.835, 12.428], [2.677, 9.989, 23.651], [2.678, 6.492, 23.656], [1.415, 8.241, 17.964], [4.858, 4.656, 19.517], [2.675, 2.989, 23.652], [7.442, 10.256, 18.073], [1.088, 6.486, 20.023], [4.858, 1.324, 19.466], [3.858, 6.507, 19.679], [3.658, 1.404, 17.678], [9.979, 5.847, 14.629], [6.112, 9.865, 16.381], [5.082, 4.742, 21.642], [8.406, 1.424, 19.128], [10.332, 4.747, 21.641], [3.828, 8.24, 23.227], [4.205, 7.934, 17.606], [10.272, 2.684, 17.797], [10.335, 8.239, 21.642], [7.453, 6.712, 16.295], [3.824, 1.24, 23.224], [7.603, 1.242, 21.838], [2.605, 6.408, 18.04], [1.242, 9.99, 22.122], [6.493, 6.491, 22.126], [5.133, 8.184, 19.464], [10.574, 8.297, 19.546], [10.328, 1.246, 21.639], [2.357, 4.742, 21.837], [10.368, 9.994, 23.59], [10.366, 2.994, 23.592], [6.243, 4.671, 17.968], [10.37, 6.491, 23.598], [6.214, 2.983, 19.983], [2.621, 6.256, 16.067], [10.43, 6.721, 13.044], [10.422, 4.84, 19.477], [7.607, 4.743, 21.836], [1.152, 4.908, 17.966], [1.002, 10.028, 20.08], [6.344, 6.424, 19.983], [5.078, 1.241, 21.642], [7.929, 6.491, 23.655], [5.119, 9.992, 23.6], [8.775, 10.756, 16.441], [7.481, 3.018, 18.242], [9.074, 1.242, 23.224], [6.216, 10.107, 19.91], [5.119, 6.489, 23.595], [9.078, 8.24, 23.226], [2.362, 8.241, 21.836], [3.824, 4.739, 23.226], [7.926, 2.993, 23.653], [7.609, 8.24, 21.838], [6.489, 2.992, 22.126], [7.928, 9.99, 23.652], [10.359, 1.131, 19.387], [3.743, 9.897, 19.332], [6.49, 9.99, 22.127], [0.882, 2.971, 19.937], [8.524, 4.533, 19.079], [1.239, 2.992, 22.123], [6.858, 8.253, 18.34], [9.076, 4.742, 23.225], [2.353, 1.241, 21.835], [2.232, 3.05, 17.969], [1.241, 6.492, 22.126], [3.641, 2.929, 19.711], [7.526, 6.29, 18.271], [5.084, 8.247, 21.645], [5.116, 2.991, 23.594], [1.206, 0.755, 17.82], [4.74, 1.523, 15.153], [3.894, 9.093, 14.496], [8.671, 3.296, 11.38], [9.668, 8.699, 13.469], [2.292, 3.148, 15.984], [9.285, 9.612, 18.804], [6.19, 1.443, 17.893], [2.781, 9.948, 17.539], [8.07, 3.019, 16.23], [9.757, 1.948, 15.902], [9.814, 8.035, 16.081], [9.753, 0.729, 11.822], [7.465, 4.881, 14.281], [1.554, 10.17, 12.504], [2.973, 1.768, 13.172], [0.566, 5.438, 11.693], [1.732, 7.639, 13.61], [3.028, 4.771, 14.758], [5.662, 8.076, 15.593]]}, "run_times": ["melt and quench of 2 cells with the learned potential PET-MAD, 64 runs (164 atoms): 2,503 to 6,316 s each on 4 vCPUs (AMD EPYC, Intel Xeon).", "r²SCAN relaxation, 127 runs (164 atoms): 469 to 2,619 s each on 16 vCPUs (AMD EPYC, Intel Xeon).", "HSE06 single point, 4 runs (164 atoms): 750 to 1,124 s each on 16 vCPUs (AMD EPYC, Intel Xeon)."]}